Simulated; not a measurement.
{"formula": "Sc3MgFe", "space_group": "Pmma", "property": "magnetocrystalline anisotropy and orbital moments", "method": {"name": "r²SCAN with spin–orbit coupling, in the projected form, by second variation, summed by tetrahedra, without the spins' canting", "program": "dft", "known_error": "On 20 ferromagnetic metals in our tests, given their measured structures and orders, it had the measured easy direction for 16 and the anisotropy constant within a factor of two for 10, but another order can reverse its sign. r²SCAN has no unique form for spins that can tilt. On 60 random magnets with small cells, in the DFT code but with smearing, older PAW data and coarser k-meshes, the spin–orbit part in its multicollinear form, which we trust less, differed from the projected form's by a median of 21%, and had the other sign for 6."}, "notes": ["The anisotropy is for 0 K, and includes the dipolar energy. We haven't tested the orbital moments against measurements.", "An element's sites are numbered as they come in the structure.", "The remaining notes are on the crystal's structure and ground state.", "r²SCAN puts the magnetic metals Cr, Fe and Co too low in energy beside many of their compounds, so one that has been made can seem unstable, most of all where that element is among its competing phases.", "r²SCAN can give a metal moments that are too large, or that the real one lacks, and can choose the wrong order."], "values": {"anisotropy_constant_MJ_per_m3": 0.31, "anisotropy_energy_meV_per_magnetic_atom": 0.21, "easy_axis": "b", "hard_axis": "c", "direction_is_clear_of_the_k_point_error": true, "orbital_moments_μB": {"spins along b": {"Sc2": -0.003, "Fe": 0.052}, "spins along a": {"Sc2": -0.007, "Fe": 0.037}}}, "structure": {"cell": {"a": 8.961, "b": 3.136, "c": 7.582}, "sites": [["Sc", "2e", 0.25, 0, 0.0569], ["Sc", "4i", 0.045, 0, 0.714], ["Mg", "2f", 0.25, 0.5, 0.4209], ["Fe", "2b", 0, 0.5, 0]], "relaxed_in": "r²SCAN", "starting_structure": "a calculated one from the Alexandria database"}, "ground_state": {"method": "r²SCAN", "program": "dft", "energy_above_hull_meV_per_atom": 114, "magnetic_order": "antiferromagnetic"}, "notes_on_the_results": {"notes": ["In the calculated order, spins are parallel out to 3.14 Å, and opposed in all of the Fe–Fe pairs at 4.48 Å and in all at 5.47 Å. The real crystal's pattern can be another.", "Spin–orbit coupling is added to the collinear state by second variation. In r²SCAN the spin moments within atomic spheres are Sc2 ±0.30, Fe ±2.11 μB. The magnetic atoms are taken to be those of Fe.", "The easiest direction is b. Spins along a cost 0.206 meV per magnetic atom more, and along c, the hardest, 0.222. The barrier between the first two is K = 0.310 MJ/m³, to within about 0.001 from the k-points and how they are summed.", "In meV per magnetic atom, the energy along a less that along b is made of +0.194 from spin–orbit coupling in second variation with smearing, −0.002 from removing the smearing and +0.013 from the dipolar fields between the atoms (without a sample's shape). Half the change in each element's spin–orbit energy is Sc −0.007, Mg +0.000, Fe +0.201. That splits what two elements cause together equally between them, and would add up to the first part if second order were exact.", "Orbital moments are means over a site's atoms, projected on orthogonalised (Löwdin) atomic orbitals, in second variation, and positive where parallel to the atom's spin.", "The dipolar part is summed over the spin density of the run without spin–orbit coupling. It leaves out each atom's field on itself, taking an atom to be all the points that lie nearest to it.", "In its projected form, r²SCAN sees the spin density only along the direction that is being tested, so a tilt of the spins away from that direction has no exchange field. Symmetry lets the spins cant when they lie along some of these directions. The projected form leaves out the energy of that canting, which can exceed the whole anisotropy, and reverse its sign.", "The finest k-mesh has 1,728 points. The directions' energies are summed on it by tetrahedra, which have no smearing but converge more slowly with the k-mesh. The density, the spin and orbital moments and the elements' shares have a Gaussian smearing of 0.1 eV. The PAW data and the cutoff, of 561 eV, are the defaults of the DFT code."]}, "run_times": {"this_property": ["r²SCAN single point (10 atoms, 216 k-points, spin-polarised): 29 s on 8 vCPUs (Intel Xeon).", "NumPy and SciPy, dipolar sum over the spin density: 4 s on 8 vCPUs (Intel Xeon).", "r²SCAN single point with force-theorem magnetic anisotropy, continued from the converged state (10 atoms, 216 k-points, 1,728-point k-mesh for the non-self-consistent bands, spin-polarised): 2.7 min on 8 vCPUs (Intel Xeon).", "Together these used 26 vCPU-minutes."]}}